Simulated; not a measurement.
{"formula": "InVBr4", "space_group": "C2/m", "property": "band gap", "method": {"name": "HSE06, without phonons or spin–orbit coupling", "program": "dft", "known_error": "In our tests on 44 magnetic insulators of 3d metals, HSE06 missed the measured gap, mostly an edge of absorption, by 0.7 eV on average, and was usually too wide."}, "notes": ["The least direct gap is taken within one spin.", "HSE06 can hold up moments and open a false gap in a compound that is really a metal, as many with one d electron or a mixed valence are.", "HSE06 with spin–orbit coupling isn't set up here for magnets.", "Spin–orbit coupling, which is left out, may change this gap.", "Coordinates of k are in the reciprocal axes of the conventional cell.", "The remaining notes are on the crystal's structure and ground state.", "r²SCAN+U+rVV10 can choose the wrong magnetic order, or give one to a crystal that really has none."], "caution": "The crystal's structure or ground state is in some doubt; see the notes after the results.", "structure": {"cell": {"a": 12.453, "b": 3.917, "c": 7.201, "beta": 102.18}, "sites": [["In", "2a", 0, 0, 0], ["V", "2d", 0, 0.5, 0.5], ["Br", "4i", 0.1185, 0, 0.3952], ["Br", "4i", 0.3714, 0, 0.1622]], "relaxed_in": "r²SCAN+U+rVV10 (U = 1 eV on V)", "starting_structure": "a calculated one from the Alexandria database"}, "values": {"band_gap_eV": 0.33, "gap_type": "between opposite spins", "valence_top_at": "zone-boundary point k = (0, 0, 0.5)", "conduction_bottom_at": "Γ", "least_direct_gap_eV": 1.72, "least_direct_gap_at": "Γ", "band_gap_with_spin_orbit_eV": null, "sizes_of_the_largest_moments_within_atomic_spheres_μB": {"V": 2.51, "In": 0.29, "Br": 0.13}}, "ground_state": {"method": "r²SCAN+U+rVV10", "program": "dft", "energy_above_hull_meV_per_atom": 91, "band_gap_eV": 0.0, "magnetic_order": "ferromagnetic", "kind_of_order_is_decided_in_this_method": false}, "notes_on_the_results": {"notes": ["The valence top is in the minority spin, and the conduction bottom in the other.", "The remaining notes are on the crystal's structure and ground state.", "The magnetic order is undecided, since the lowest states are too close to rank with confidence.", "The crystal comes out as a metal with its U, which suits insulators: a U favours moments, and an order of charges or orbitals that would open a gap can be missed."]}, "run_times": {"this_property": ["HSE06 single point with band energies, 3 runs (6 atoms, 96 k-points, spin-polarised): from 24 s to 43 s (both of those: bands at 3 k-points) on 16 vCPUs, summing to 92 s.", "PBEsol+U single point, 2 runs (6 atoms, 16 k-points, spin-polarised): 5 to 6 s each on 4 vCPUs (Intel Xeon).", "PBEsol+U search for the lowest filling of the orbitals (6 atoms, 16 k-points, spin-polarised, light settings): 4 s on 4 vCPUs (Intel Xeon).", "Together these used 26 vCPU-minutes."]}}